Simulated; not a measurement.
{"step": "C2H5* → C2H4* + H*", "face": "RhAl(110)", "about": "Part of a network of reactions for the thermal atomic layer deposition of RhAl on itself. The slab was cut from the crystal at rev-vdW-DF2's lattice (a = 2.990 Å), and is 6.4 Å thick, with its lowest 50% of atoms held and Al and Rh outermost. In rev-vdW-DF2 it had the lowest surface energy of 8 endings of 5 low-index faces that aren't polar, each in its smallest cell, at chemical potentials midway between those of the film's equilibria with its two neighbouring solids. In rev-vdW-DF2's tests of this slab with Cl, CO and an adatom, a finer k-mesh than the energies' moved an energy of adsorption by up to 0.04 eV (2.3%), a wider cell (where the site was the same) by 0.009 eV (0.5%), and more held layers by 0.06 eV (3.7%), where the percentages are of those energies' mean size.", "method": "Plane-wave PAW DFT in our DFT code. rev-vdW-DF2 made the structures and vibrations, from starts that learned potentials proposed, and r²SCAN+rVV10, optB88-vdW and RPBE are single points on those structures. optB88-vdW is close kin to rev-vdW-DF2, so their agreement shows little, and RPBE has no dispersion, so it binds large fragments too weakly. A star marks what is adsorbed. Each fragment is alone in its cell on a clean face, where a film that grows is crowded and rough. Energies are electronic, with no zero-point energy unless they say so. The slab is Al32Rh32, with its lowest 32 atoms held, in a cell of 1.01 nm² by 22.5 Å, with a dipole correction. Its k-mesh is 2×2 shifted for structures and 3×3 for energies, which are extrapolated from a Gaussian smearing of 0.2 eV. Each energy had a search for lower electronic states. rev-vdW-DF2's also tested for a magnet, and the other methods have spin only where it found one. Wavenumbers are with the slab held still, so by the reduced mass the stretch of a bond to one of its atoms is too low, by up to about half where that atom is much the lighter. Reactants and products are each at their lowest found, and apart, from runs that aren't among those timed here. Atoms count as bonded within 1.22 times the sum of their covalent radii plus 0.1 Å, and hollows of different stacking aren't told apart.", "search": "The learned potential PET-MAD began 18 scans and 40 guesses with the bonds half made, and refined the lowest, which it also tried at 24 other places. Another learned potential climbed from 32 copies of the lowest tops. DFT tried 2 of the lowest paths, and a lower one may exist. Moves between sites and conformers are taken to be faster than the step. One calculator jumped between all these structures, which is the likely cause of any warning on its trajectory's energy.", "known_errors": ["Against 15 barriers of small molecules on Ru, Rh, Ir and NiAl, derived from measurements (three are those of functionals that match molecular beams, one of them RPBE), the mean absolute error was 0.41 eV (46% of the mean size) in rev-vdW-DF2, 0.50 (55%) in r²SCAN+rVV10, 0.35 (39%) in optB88-vdW and 0.16 (18%) in RPBE. On average rev-vdW-DF2 put the 7 from the gas 0.56 eV (77%) too low, the 5 splittings on the surface 0.29 eV (31%) too low and the 3 recombinations 0.28 eV (22%) too high. In rev-vdW-DF2, 29 differences between them of over 0.2 eV (0.87 on average) were 58% off, and 86% had the right sign. So rev-vdW-DF2 missed our pass mark (0.2 eV and 25%, with differences under 50% off and 85% right in sign). RPBE met it. Trends between faces are barely tested. No measured case had a halogen, a precursor or a large ligand, or was on Mo or a silicide.", "A random 162 steps were searched again on PET-MAD alone, about three times as hard and from another seed. In rev-vdW-DF2 its top was over 0.1 eV lower (about 14% of a typical barrier) in 24, and that much higher in 11. Only 10 of the lower ones were converged saddles that lead to the products, and those were at most 0.5 eV lower.", "As a test of the program alone, VASP made r²SCAN+rVV10 single points on the same structures for 1099 steps of smaller fragments without spin. Its barriers differed from our DFT code's by a mean 0.004 eV (0.6% of their mean size), and by at most 0.03."], "outcome": "The top is a saddle that was converged on DFT's forces, with a negative curvature along its mode. DFT relaxations from its two sides gave the structures before and after it. Those could stop at 0.05 eV/Å, so either may be a shelf and no true minimum.", "top_above_the_reactants_eV": {"rev-vdW-DF2": 0.48, "r²SCAN+rVV10": 0.41, "optB88-vdW": 0.6, "RPBE": 0.62, "range": "0.21 eV, 40% of their mean size (0.19 eV without RPBE)"}, "reaction_energy_eV": {"rev-vdW-DF2": -0.51, "r²SCAN+rVV10": -0.65, "optB88-vdW": -0.4, "RPBE": -0.33, "range": "0.32 eV, 68% of their mean size (0.25 eV without RPBE)", "signs": "agree"}, "rates": {"about": "By transition-state theory, at kT/h over the highest in free energy of the top and the two sides, with no tunnelling, diffusion or count of equivalent paths. Where two fragments meet, a constant is per site, and is to be multiplied by both coverages. The adsorbate's atoms vibrate harmonically on a rigid slab, with imaginary modes and those under 50 cm⁻¹ raised to that, which understates the entropy of what is loosely bound.", "°C": [200, 300, 400], "forward": {"rev-vdW-DF2_zero_point_change_to_the_top_eV": -0.12, "rev-vdW-DF2_prefactor_over_the_top_at_300_°C_per_s": "1.0e+12", "log10_rate_constant_per_s": {"rev-vdW-DF2": [8.2, 8.8, 9.3], "r²SCAN+rVV10": [8.9, 9.5, 9.9], "optB88-vdW": [6.9, 7.8, 8.5], "RPBE": [6.6, 7.6, 8.3], "range": [2.3, 1.9, 1.6], "range_without_RPBE": [2.0, 1.7, 1.4]}}, "backward": {"rev-vdW-DF2_zero_point_change_to_the_top_eV": 0.0, "rev-vdW-DF2_prefactor_over_the_top_at_300_°C_per_s": "3.7e+12", "log10_rate_constant_per_s": {"rev-vdW-DF2": [1.9, 3.8, 5.1], "r²SCAN+rVV10": [1.3, 3.3, 4.7], "optB88-vdW": [1.9, 3.8, 5.1], "RPBE": [2.3, 4.1, 5.4], "range": [1.0, 0.8, 0.7], "range_without_RPBE": [0.6, 0.5, 0.4]}}}, "in_rev-vdW-DF2": {"apart": {"C2H5*": "C to 1 Rh", "C2H4*": "C to 1 Rh (×2)", "H*": "H to 1 Al and 2 Rh"}, "along_the_path": {"before": {"eV_against_the_top_on_the_structures_mesh": -0.52, "parting_C4–H7_Å": 1.1, "bonded": "C to 1 Rh"}, "top": {"eV_against_the_top_on_the_structures_mesh": 0.0, "parting_C4–H7_Å": 1.35, "bonded": "C to 1 Rh (×2); H to 1 Rh"}, "after": {"eV_against_the_top_on_the_structures_mesh": -0.64, "parting_C4–H7_Å": 2.63, "bonded": "C to 1 Rh (×2); H to 1 Al and 2 Rh"}}, "at_the_top": {"bonds_to_the_slab_Å": {"C1–Rh(s)": [2.19], "C4–Rh(s)": [2.29], "H7–Rh(s)": [1.77]}, "own_bonds_Å": {"C1–H2": 1.1, "C1–H3": 1.09, "C1–C4": 1.46, "C4–H5": 1.09, "C4–H6": 1.1, "C4–H7": 1.35}, "bader_charge_e": -0.11, "bader_charges_e": {"C1": -0.17, "H2": 0.02, "H3": 0.04, "C4": -0.09, "H5": 0.05, "H6": 0.06, "H7": -0.03}, "work_function_eV": {"clean": 5.05, "with_it": 4.36}, "d_band_centre_of_the_bonded_atoms_when_clean_eV": -1.61, "largest_move_of_a_slab_atom_Å": 0.32, "wavenumbers_cm-1": "451i 99 108 120 337 423 585 725 867 985 1043 1075 1136 1218 1403 1430 1500 2976 2986 3053 3071", "structure_Å": "C1 0.00 0.00 2.07; H2 -0.83 0.67 2.34; H3 0.98 0.43 2.32; C4 -0.20 -1.41 2.38; H5 0.65 -1.94 2.81; H6 -1.15 -1.65 2.89; H7 -0.50 -2.24 1.35; Rh(s) -0.07 -1.02 0.13"}}, "run_times": ["a search for a fragment's poses with the learned potential PET-MAD (71 atoms): 97 s on 16 vCPUs (AMD EPYC).", "a search for a step's saddles with the learned potential PET-MAD (71 atoms): 522 s on 16 vCPUs (Intel Xeon).", "rev-vdW-DF2 search for a saddle and its ends in our DFT code, with the learned potential PET-MAD choosing the steps (71 atoms): 1,390 s on 16 vCPUs (Intel Xeon).", "rev-vdW-DF2 relaxation of a slab in our DFT code (64 atoms): 21 s on 16 vCPUs (AMD EPYC).", "rev-vdW-DF2 single point on a slab in our DFT code, with a search for lower electronic states, 3 runs (64 to 71 atoms): 12 to 139 s each on 16 vCPUs (AMD EPYC).", "r²SCAN+rVV10 single point on a slab in our DFT code, with a search for lower electronic states, 2 runs (64 to 71 atoms): 55 to 76 s each on 16 vCPUs (AMD EPYC).", "optB88-vdW single point on a slab in our DFT code, with a search for lower electronic states, 2 runs (64 to 71 atoms): 19 to 71 s each on 16 vCPUs (AMD EPYC, Intel Xeon).", "RPBE single point on a slab in our DFT code, with a search for lower electronic states, 2 runs (64 to 71 atoms): 16 to 23 s each on 16 vCPUs (AMD EPYC).", "searches for saddles and their ends with a learned potential, and not DFT (71 atoms): 20 s on one shared H100.", "rev-vdW-DF2 force constants of an adsorbate by finite differences in our DFT code, 2 runs (71 atoms): 241 to 478 s each on 16 vCPUs (AMD EPYC, Intel Xeon)."]}